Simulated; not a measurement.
{"formula": "RuIr2Te6", "space_group": "C2/m", "property": "Bader charges", "method": {"name": "r²SCAN, with Bader's analysis of the density", "program": "our DFT code", "known_error": "In our tests on over 100 crystals, our DFT code's and VASP's mean charges of an element differed by 0.01 e in the median, and by about 0.3 e at most, in perchlorates, where our DFT code's match a calculation with all the electrons."}, "notes": ["Sites are numbered by element in the order of the structure's list, and are given only where an element's atoms differ by 0.05 e or more.", "A Bader charge is not an oxidation state: in a salt it's usually smaller, and in an alloy it also counts how the atoms share the space.", "Our own script averages the atoms' charges, and gives any maximum of the density on a bond between two like atoms of a non-metal or metalloid to those atoms.", "Electrons between the atoms, as in an electride, count as an atom's unless the density has a maximum there.", "The values leave out spin–orbit coupling."], "caution": "The crystal's structure or ground state is in some doubt; see the notes after the results.", "structure": {"cell": {"a": 19.938, "b": 4.027, "c": 5.388, "beta": 91}, "sites": [["Ru", "2a", 0, 0, 0], ["Ir", "4i", 0.3409, 0, 0.4878], ["Te", "4i", 0.1191, 0, 0.7898], ["Te", "4i", 0.2157, 0, 0.2636], ["Te", "4i", 0.4573, 0, 0.7185]], "relaxed_in": "r²SCAN", "starting_structure": "a calculated one, made by putting other elements into a structure from the Materials Project or the Crystallography Open Database and relaxing it with the learned potential PET-OMat"}, "values": {"mean_charges_e": {"Ru": -0.06, "Ir": -0.39, "Te": 0.14}, "charges_of_unlike_sites_e": {"Te1": 0.11, "Te2": 0.18, "Te3": 0.13}, "mean_basin_volumes_Å3": {"Ru": 17.9, "Ir": 20.6, "Te": 26.2}}, "ground_state": {"method": "r²SCAN", "program": "our DFT code", "energy_above_hull_meV_per_atom": 16, "magnetic_order": "none"}, "notes_on_the_results": {"notes": ["The remaining notes are on the crystal's structure and ground state.", "The ground state's bands, in r²SCAN, touch or overlap only slightly, and that functional can close a real gap."]}, "run_times": {"this_property": ["Our DFT code, r²SCAN single point with Bader charges (9 atoms, 384 k-points): 16 s on 16 vCPUs (AMD EPYC)."]}}